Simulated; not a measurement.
{"formula": "ErCu3O2(SeO3)2Cl", "space_group": "Pmmn", "property": "band gap", "method": {"name": "HSE06, without phonons or spin–orbit coupling", "program": "our DFT code", "known_error": "In our tests on nine magnetic oxides of copper, HSE06's gap was always wider than the measured one, by 1.4 eV on average."}, "notes": ["The least direct gap is taken within one spin.", "HSE06's band edges were sought on its k-mesh, at points where the ground state's bands lie at or near their edges, and where its own levels pointed to a narrower gap. So a place that symmetry doesn't fix is usually taken from those bands, and is only rough.", "Real 4f levels can lie within the gap, and absorb light below it.", "Excitations within a partly filled d shell can absorb light far below this gap.", "Coordinates of k are in the reciprocal axes of the conventional cell.", "The remaining notes are on the crystal's structure and ground state.", "Er is calculated as trivalent, with its 4f electrons held in the core, so their moment and levels are left out. Its PAW file is pslibrary's, regenerated with an added f projector that was set by agreement with VASP.", "r²SCAN can choose the wrong magnetic order, or give one to a crystal that really has none."], "caution": "The crystal's structure or ground state is in some doubt; see the notes after the results.", "structure": {"origin_choice": 2, "cell": {"a": 6.266, "b": 9.402, "c": 6.958}, "sites": [["Er", "2a", 0.25, 0.25, 0.2641], ["Cu", "2a", 0.25, 0.25, 0.7942], ["Cu", "4c", 0, 0, 0], ["Se", "4e", 0.25, 0.5616, 0.5892], ["Cl", "2b", 0.25, 0.75, 0.1436], ["O", "4e", 0.25, 0.1121, 0.9969], ["O", "4e", 0.25, 0.1195, 0.5734], ["O", "8g", 0.0375, 0.5893, 0.7387]], "relaxed_in": "r²SCAN", "starting_structure": "a measured one from the Crystallography Open Database"}, "values": {"band_gap_eV": 3.35, "gap_type": "between opposite spins", "valence_top_at": "near k = (0, 0, 0.07)", "conduction_bottom_at": "zone-boundary point k = (0, 0, 0.5)", "least_direct_gap_eV": 3.53, "least_direct_gap_at": "Γ", "sizes_of_the_largest_moments_within_atomic_spheres_μB": {"Cu": 0.74, "O": 0.2}}, "ground_state": {"method": "r²SCAN", "program": "our DFT code", "energy_above_hull_meV_per_atom": 0, "band_gap_eV": 1.03, "magnetic_order_without_4f_moments": "ferromagnetic", "kind_of_order_is_decided_in_this_method": false}, "notes_on_the_results": {"notes": ["The valence top is in the majority spin, and the conduction bottom in the other.", "The remaining notes are on the crystal's structure and ground state.", "The magnetic order is undecided, since the lowest states are too close to rank with confidence.", "The gap depends on the order: in r²SCAN and on the same k-points, another state, with opposed spins and no net moment, has a gap that is 0.11 eV wider."]}, "run_times": {"this_property": ["Our DFT code, HSE06 single point with band energies (30 atoms, 24 k-points, bands at 7 k-points, spin-polarised): 12 min on 16 vCPUs (AMD EPYC)."]}}